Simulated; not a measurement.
{"formula": "BaB6", "space_group": "Pm-3m", "property": "relaxed structure and ground state", "method": {"name": "revPBE+D3", "program": "dft", "in_general": "The crystal is relaxed with density functional theory in a plane-wave PAW code, using revPBE+D3, with spin. That is revPBE, a GGA functional, with the D3(BJ) correction for dispersion forces. DFT starts from a learned potential's guess (PET-MAD or PET-OMat) where that lies near the starting structure, and from the starting structure too where the guess goes far. A few collinear magnetic orders are tried wherever a moment survives, and the relaxation keeps the starting symmetry unless such an order lowers it. All this is at 0 K, for perfectly ordered crystals, without zero-point energy, spin–orbit coupling or a Hubbard U."}, "structure": {"cell": {"a": 4.232}, "sites": [["Ba", "1a", 0, 0, 0], ["B", "6f", 0.2041, 0.5, 0.5]], "relaxed_in": "revPBE+D3", "starting_structure": "a measured one from the Crystallography Open Database", "before_relaxation": {"space_group": "Pm-3m", "cell": {"a": 4.268}, "sites": [["Ba", "1a", 0, 0, 0], ["B", "6f", 0.207, 0.5, 0.5]]}}, "values": {"volume_Å3_per_atom": 10.83, "density_g_per_cm3": 4.43, "formation_energy_eV_per_atom": -0.445, "band_gap_eV": 0.0, "magnetic_order": "none"}, "measured": ["Measured at an unlisted temperature: a = 4.268 Å (Comptes Rendus Hebdomadaires des Seances de l'Academie des Sciences 234, 2621, 1952; COD 1009052). The relaxed volume is 2.5% smaller. In the measured cell, the relaxed fractional coordinates put every atom within 0.02 Å of its measured place."], "notes_on_the_results": {"notes": ["Relaxed BaB₆: space group Pm-3m, 7 atoms in the primitive cell, 10.83 Å³ per atom, 4.43 g/cm³", "Neighbours: Ba has 24 B at 3.11 Å. B has 5 B (1 at 1.73 and 4 at 1.77 Å) and 4 Ba at 3.11 Å.", "Formation energy: −0.445 eV per atom, from bcc Ba (space group Im-3m) and α-rhombohedral B (space group R-3m).", "Magnetism: no moments survive from a start with parallel spins.", "Band gap (revPBE+D3): none, as the valence and conduction bands overlap, by at least 0.05 eV. The density of states at the Fermi level, averaged over about 0.1 eV, is 0.03 per eV per atom."]}, "run_times": {"this_calculation": ["revPBE+D3 single point, 5 runs (7 atoms): from 2 s (256 k-points, light settings) to 5 s (1,372 k-points) on 4 vCPUs (Intel Xeon), summing to 17 s.", "revPBE+D3 relaxation (7 atoms, 256 k-points, 5 steps): 11 s on 4 vCPUs (Intel Xeon).", "revPBE+D3 single point with band energies, 4 runs (7 atoms, 9×9×9 k-mesh): from 3 s (bands at 16 k-points) to 6 s (bands at 13 k-points) on 4 vCPUs (Intel Xeon), summing to 21 s.", "s-dftd3, D3 dispersion energies at several volumes (7 atoms): 1 s on 4 vCPUs (AMD EPYC).", "Together these used 3.3 vCPU-minutes."]}}